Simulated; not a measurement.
{"formula": "CuInI3Br", "space_group": "P1", "property": "Bader charges", "method": {"name": "r²SCAN+rVV10, with Bader's analysis of the density", "program": "our DFT code", "known_error": "In our tests on over 100 crystals, our DFT code's and VASP's mean charges of an element differed by 0.01 e in the median, and by about 0.3 e at most, in perchlorates, where our DFT code's match a calculation with all the electrons."}, "notes": ["A Bader charge is not an oxidation state: in a salt it's usually smaller, and in an alloy it also counts how the atoms share the space.", "Our own script averages the atoms' charges, and gives any maximum of the density on a bond between two like atoms of a non-metal or metalloid to those atoms.", "The values leave out spin–orbit coupling.", "The remaining notes are on the crystal's structure and ground state.", "r²SCAN binds monovalent Cu in halides too weakly against divalent Cu and the metal, by 0.3 to 0.5 eV for each Cu atom in our tests against measurement. So it makes the real CuCl, CuBr and CuI unstable, and halides with less Cu too stable.", "r²SCAN+rVV10 puts Cu's and Ag's filled d levels too high, so such a compound's gap is typically 1 to 2 eV too narrow, and can close.", "With spin–orbit coupling a gap in r²SCAN+rVV10 is usually too narrow, so it needn't be nearer the real one than the gap without."], "values": {"mean_charges_e": {"Cu": 0.43, "In": 1.19, "I": -0.37, "Br": -0.52}, "mean_basin_volumes_Å3": {"Cu": 16.4, "In": 21.3, "I": 45.9, "Br": 38.4}}, "structure": {"cell": {"a": 5.999, "b": 6.06, "c": 7.201, "alpha": 114.47, "beta": 113.53, "gamma": 90.4}, "sites": [["Cu", "1a", 0, 0, 0], ["In", "1a", 0.2436, 0.7503, 0.5078], ["I", "1a", 0.3847, 0.3594, 0.2444], ["I", "1a", 0.6381, 0.1468, 0.7668], ["I", "1a", 0.8483, 0.8759, 0.2395], ["Br", "1a", 0.1189, 0.6381, 0.765]], "relaxed_in": "r²SCAN+rVV10", "starting_structure": "a calculated one from the Open Quantum Materials Database"}, "ground_state": {"method": "r²SCAN+rVV10", "program": "our DFT code", "energy_above_hull_meV_per_atom": 23, "magnetic_order": "none"}, "run_times": {"this_property": ["Our DFT code, r²SCAN+rVV10 single point with Bader charges (6 atoms, 180 k-points): 27 s on 16 vCPUs (Intel Xeon)."]}}